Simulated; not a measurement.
{"material": "Fd-3m C(111) on monolayer MoSe₂", "what": "A dielectric film's permittivity, and the inverse capacitance of its ideal interface, calculated in r²SCAN+rVV10", "check_against_measurements": "The interface capacitance from this method failed its check against measurements, so it is only an ideal, abrupt interface's and shouldn't be taken for a real device's. On six measured capacitors it did worse than guessing, being about 60 m²/F too low for two of amorphous Al₂O₃, for which sapphire stood in, and from 7 too low to 9 too high for the others. The permittivities were far better than guessing, but also missed the bars that were set beforehand: the static one through a few crystals with soft modes, and the electronic one narrowly.", "cell": {"method": "Both lattices are from r²SCAN+rVV10 in VASP, and the channel is strained to fit the film. This is the pair's smallest fit, whose faces needn't be those that would grow. The learned potential PET-MAD, with D3's dispersion, relaxed 32 placings and chose the endings and how the two lie, on a thicker channel that was then cut to one layer. r²SCAN+rVV10 in our DFT code then relaxed the stack to 0.01 eV/Å, within any symmetry that it nearly had, and with the channel's furthest plane of atoms held where that potential left it. The DFT runs have no spin. It wasn't searched for unstable modes, and nothing tests whether the two would react.", "film": {"bulk_lattice_lengths_A": [3.559, 3.559, 3.559], "atoms": 161, "thickness_between_outer_atoms_A": 22.1, "plane_at_the_interface_before_relaxing": "7 C"}, "channel": {"bulk_lattice_lengths_A": [3.31, 3.31, 13.126], "atoms": 12, "thickness_between_outer_atoms_A": 3.3, "plane_at_the_interface_before_relaxing": "4 Se", "strain_in_the_plane": "+0.6% and +0.6%"}, "shortest_distance_across": "2.19 Å, from the channel's Se to the film's C"}, "warnings": ["Hydrogen closes the film's outer face.", "The film meets the channel with a bare cut of its crystal, whose atoms lack neighbours. A real, passivated face may lie further off, and each Å of vacuum adds 11.3 m²/F."], "with_frozen_ions": {"method": "r²SCAN+rVV10, with electrons and then holes drawn in by a charged sheet over the film. The ions are frozen.", "program": "our DFT code", "no_value": "The gate changed the filling of the film's own levels by more than our limit, which is 2% of the added carriers, with both electrons and holes. That says nothing of a real stack's leakage, since this functional's gaps are too narrow and the levels may belong to the film's cut faces."}, "bulk_crystal": {"method": "The dielectric response of the film's bulk crystal in r²SCAN+rVV10, along the film's normal, at 0 K and in a fixed cell", "program": "our DFT code", "known_error": "Against measurements, the electronic value was 5% too high on average (41 crystals). The static one was a median of 5% off (43), but up to 60% too high where a mode is soft, and over three times too high in rutile.", "pressure_at_this_lattice_GPa": -0.5, "static_permittivity": 5.79, "electronic_permittivity": 5.79}, "structure": {"about": "As relaxed above. The first 161 atoms are the film's.", "cell_in_the_plane_A": [[-1.258, 6.538], [-5.033, -4.359]], "symbols": "C C C C C C C C C C C C C C C C C C C C C C H C C C C C C C C C C C C C C C C C C C C C C H C C C C C C C C C C C C C C C C C C C C C C H C C C C C C C C C C C C C C C C C C C C C C H C C C C C C C C C C C C C C C C C C C C C C H C C C C C C C C C C C C C C C C C C C C C C H C C C C C C C C C C C C C C C C C C C C C C H Se Mo Se Se Mo Se Se Mo Se Se Mo Se", "positions_A": "-3.35 -2.41 32.52; -2.09 -1.68 32.04; -2.09 -1.68 30.49; -3.35 -0.96 29.98; -3.35 -0.96 28.44; -3.35 -2.41 27.92; -3.35 -2.41 26.38; -2.09 -1.69 25.87; -2.09 -1.69 24.33; -3.35 -0.96 23.81; -3.35 -0.96 22.27; -3.35 -2.41 21.76; -3.35 -2.41 20.22; -2.09 -1.69 19.71; -2.09 -1.69 18.17; -3.35 -0.96 17.65; -3.35 -0.96 16.11; -3.35 -2.41 15.60; -3.34 -2.41 14.05; -2.09 -1.69 13.55; -2.08 -1.67 11.93; -3.35 -0.94 11.55; -3.35 -2.41 33.63; -4.60 -0.23 32.52; -3.35 0.49 32.04; -3.35 0.49 30.49; -4.60 1.22 29.98; -4.60 1.22 28.44; -4.60 -0.23 27.92; -4.60 -0.23 26.38; -3.35 0.49 25.87; -3.35 0.49 24.33; -4.60 1.22 23.81; -4.60 1.22 22.27; -4.60 -0.23 21.76; -4.60 -0.23 20.22; -3.35 0.49 19.71; -3.35 0.49 18.17; -4.60 1.22 17.65; -4.60 1.22 16.11; -4.60 -0.23 15.60; -4.60 -0.23 14.06; -3.34 0.49 13.56; -3.35 0.49 11.96; -4.62 1.21 11.55; -4.60 -0.23 33.63; -2.09 -0.23 32.52; -0.83 0.49 32.04; -0.83 0.49 30.49; -2.09 1.22 29.98; -2.09 1.22 28.44; -2.09 -0.23 27.92; -2.09 -0.23 26.38; -0.83 0.49 25.87; -0.83 0.49 24.33; -2.09 1.22 23.81; -2.09 1.22 22.27; -2.09 -0.23 21.76; -2.09 -0.23 20.22; -0.83 0.49 19.71; -0.83 0.49 18.17; -2.09 1.22 17.65; -2.09 1.22 16.11; -2.09 -0.24 15.60; -2.09 -0.24 14.05; -0.83 0.49 13.55; -0.83 0.49 11.95; -2.10 1.20 11.56; -2.09 -0.23 33.63; -3.35 1.95 32.52; -2.09 2.67 32.04; -2.09 2.67 30.49; -3.35 3.40 29.98; -3.35 3.40 28.44; -3.35 1.95 27.92; -3.35 1.95 26.38; -2.09 2.67 25.87; -2.09 2.67 24.33; -3.35 3.40 23.81; -3.35 3.40 22.27; -3.35 1.95 21.76; -3.35 1.95 20.22; -2.09 2.67 19.71; -2.09 2.67 18.17; -3.35 3.40 17.65; -3.35 3.40 16.11; -3.35 1.95 15.60; -3.35 1.95 14.05; -2.10 2.68 13.55; -2.08 2.66 11.93; -3.35 3.40 11.49; -3.35 1.95 33.63; -4.60 -4.59 32.52; -4.60 2.67 32.04; -4.60 2.67 30.49; -4.60 -3.14 29.98; -4.60 -3.14 28.44; 0.43 -0.23 27.92; 0.43 -0.23 26.38; -4.60 2.67 25.87; -4.60 2.67 24.33; -4.60 -3.14 23.81; -4.60 -3.14 22.27; 0.43 -0.23 21.76; 0.43 -0.23 20.22; -4.60 2.67 19.71; -4.60 2.67 18.17; -4.61 -3.14 17.65; -4.61 -3.14 16.11; 0.43 -0.23 15.60; 0.43 -0.23 14.05; -4.60 2.68 13.55; -4.62 2.67 11.93; -4.61 -3.12 11.56; -5.86 1.95 33.63; -0.83 1.95 32.52; -4.60 -1.68 32.04; -4.60 -1.68 30.49; -0.83 3.40 29.98; -0.83 3.40 28.44; -0.83 1.95 27.92; -0.83 1.95 26.38; -4.60 -1.69 25.87; -4.60 -1.69 24.33; -0.83 3.40 23.81; -0.83 3.40 22.27; -0.83 1.95 21.76; -0.83 1.95 20.22; -4.60 -1.69 19.71; -4.60 -1.69 18.17; -0.83 3.40 17.65; -0.83 3.40 16.11; -0.83 1.95 15.60; -0.83 1.95 14.05; -4.61 -1.69 13.56; -4.60 -1.68 11.96; -0.81 3.39 11.55; -0.83 1.95 33.63; -2.09 4.13 32.52; -0.83 4.85 32.04; -0.83 4.85 30.49; -0.83 -0.96 29.98; -0.83 -0.96 28.44; -2.09 4.13 27.92; -2.09 4.13 26.38; -0.83 4.85 25.87; -0.83 4.85 24.33; -0.83 -0.96 23.81; -0.83 -0.96 22.27; -2.09 4.13 21.76; -2.09 4.13 20.22; -0.83 4.85 19.71; -0.83 4.85 18.17; -0.83 -0.96 17.65; -0.83 -0.96 16.11; -2.09 4.13 15.60; -2.09 4.13 14.05; -0.83 4.85 13.56; -0.83 4.85 11.96; -0.81 -0.96 11.56; -2.09 4.13 33.63; -5.86 1.22 6.00; -4.60 -0.23 7.64; -5.85 1.22 9.31; -5.23 -2.05 6.00; -5.24 3.02 7.65; -5.23 -2.04 9.31; -3.34 3.39 6.00; -2.07 1.94 7.65; -3.34 3.40 9.30; -2.71 0.13 6.00; -2.72 5.23 7.65; -2.72 0.12 9.31"}, "run_times": ["structure search with the learned potential PET-MAD and D3 (185 atoms): 601 s on 16 vCPUs (Intel Xeon).", "r²SCAN+rVV10 relaxation of the stack in our DFT code (173 atoms): 410 s on 32 vCPUs (AMD EPYC).", "r²SCAN+rVV10 gating of the stack in our DFT code, with no result, 2 runs: 963 to 1,047 s each on 16 vCPUs (AMD EPYC).", "r²SCAN+rVV10 dielectric response of the bulk crystal in our DFT code (2 atoms): 11 s on 16 vCPUs (AMD EPYC)."]}